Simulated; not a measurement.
{"formula": "Hg3GeO4", "space_group": "P1", "property": "relaxed structure and formation energy", "method": {"name": "r²SCAN+rVV10", "program": "dft", "known_error": "On layered crystals in our tests, it missed measured formation enthalpies by 0.08 eV per atom and volumes by 1.9% on average. Its competing phases and elements may have used any of our builds. Put on one zero, their energies agreed within 0.13 meV per atom in nine of ten, but about one magnetic run in fifty ended in another state."}, "notes": ["The values with spin–orbit coupling rest on a further run, with no atom moved. All the others leave it out.", "The hull is built from a list of measured and predicted phases of these elements, in the same method. Most of those were relaxed by a learned potential and then loosely by DFT, which in a few left the potential's cell as it was.", "A label such as Hg1 counts that element's sites, in the structure's order.", "Our list of phases has no other structure of this formula, so none was compared.", "The gap in r²SCAN+rVV10 is typically 20 to 30% too narrow, by our tests."], "caution": "Some of these results are doubtful; see the notes after them.", "values": {"formation_energy_eV_per_atom": -0.884, "energy_above_hull_meV_per_atom": 55, "cohesive_energy_eV_per_atom": 3.09, "band_gap_eV": 2.12, "gap_is_direct": false, "least_direct_gap_eV": 2.55, "density_g_per_cm3": 9.02, "volume_Å3_per_atom": 17.0, "magnetic_order": "none", "formation_energy_with_spin_orbit_eV_per_atom": -0.882, "band_gap_with_spin_orbit_eV": 2.11, "least_direct_gap_with_spin_orbit_eV": 2.53, "dimensions_of_bonding": 3, "is_polar": true, "nearest_neighbours_Å": {"Ge–O": 1.73, "Hg–O": 2.01}, "neighbours": {"Hg1": "3 O (1 at 2.17, 1 at 2.60 and 1 at 2.61 Å) and 1 Hg at 2.57 Å [HgO₃, with angles of 72 and 125°]", "Hg2": "4 O (1 at 2.14 and 3 at 2.58 to 2.85 Å) and 1 Hg at 2.57 Å [HgO₄, all to one side, with angles of 62 to 149°]", "Hg3": "3 O (1 at 2.01, 1 at 2.03 and 1 at 2.45 Å, the nearest two 174° apart) [HgO₃, flat, with angles of 78, 108 and 174°]", "Ge": "4 O at 1.73 to 1.78 Å [GeO₄ tetrahedron, angles 106 to 114°]", "O1 and O2": "1 Ge at 1.73 to 1.77 Å and 2 Hg (1 at 2.01 to 2.14 and 1 at 2.58 to 2.60 Å)", "O3 and O4": "1 Ge at 1.75 to 1.78 Å and 3 Hg (1 at 2.03 to 2.17 and 2 at 2.45 to 2.85 Å)"}, "shortest_distances_of_other_pairs_Å": {"Hg–Ge": 3.14}, "lowest_mixture_of_other_formulas": [{"formula": "Hg6Ge2O7", "space_group": "C2/m", "share_of_atoms": 0.625, "formation_energy_eV_per_atom": -0.942, "structure_is_by_analogy": true}, {"formula": "HgO", "space_group": "Pnma", "share_of_atoms": 0.25, "formation_energy_eV_per_atom": -0.448, "structure_is_from": "the Materials Project"}, {"formula": "GeO2", "space_group": "P4_2/mnm", "share_of_atoms": 0.125, "formation_energy_eV_per_atom": -1.903, "structure_is_from": "the Materials Project"}], "energy_above_that_mixture_meV_per_atom": 55}, "structure": {"cell": {"a": 5.142, "b": 5.495, "c": 5.703, "alpha": 64.01, "beta": 94.89, "gamma": 74.75}, "sites": [["Hg", "1a", 0, 0, 0], ["Hg", "1a", 0.2012, 0.3683, 0.6852], ["Hg", "1a", 0.6118, 0.5048, 0.0826], ["Ge", "1a", 0.5721, 0.8802, 0.4692], ["O", "1a", 0.4316, 0.2568, 0.3432], ["O", "1a", 0.2929, 0.7569, 0.487], ["O", "1a", 0.7838, 0.7375, 0.7938], ["O", "1a", 0.7697, 0.7782, 0.2715]], "relaxed_in": "r²SCAN+rVV10", "before_relaxation": {"source": "a calculated one from the Alexandria database", "space_group": "P1", "cell": {"a": 5.62, "b": 5.752, "c": 5.784, "alpha": 65.58, "beta": 89.32, "gamma": 76.99}, "sites": [["Hg", "1a", 0, 0, 0], ["Hg", "1a", 0.1709, 0.3355, 0.6141], ["Hg", "1a", 0.5052, 0.4247, 0.0374], ["Ge", "1a", 0.5568, 0.7921, 0.4336], ["O", "1a", 0.3699, 0.1244, 0.2937], ["O", "1a", 0.3825, 0.6013, 0.3676], ["O", "1a", 0.6166, 0.7247, 0.7608], ["O", "1a", 0.8452, 0.7407, 0.3122]]}}, "notes_on_the_results": {"notes": ["DFT reaches this structure both by itself and after a learned potential has taken the relaxation's first steps. No distortion of lower symmetry was looked for, except any that an order of spins or orbitals brings, so the crystal may be unstable against one.", "The crystal's relaxation moved far from the starting structure.", "Through its 3 O, Hg1 shares edges with 2 Hg, and corners with 1 Hg (Hg–O–Hg 111°) and 3 Ge. Through its 4 O, Hg2 shares edges with 1 Hg and 1 Ge, and corners with 4 Hg (Hg–O–Hg 103 to 125°) and 2 Ge. Through its 3 O, Hg3 shares an edge with 1 Hg, and corners with 3 Hg (Hg–O–Hg 103 to 125°) and 3 Ge. Through its 4 O, Ge shares an edge with 1 Hg, and corners with 8 Hg.", "The formation energy is relative to solid Hg, diamond Ge and O₂ molecules.", "No moments survive from a start with parallel spins.", "The band gap is indirect, from a point near k = (0.08, −0.25, 0.33) to the zone-boundary point k = (0.5, 0, 0). The least direct gap lies at the zone-boundary point k = (0.5, 0, 0). Here k is in the reciprocal axes of the conventional cell."]}, "run_times": {"relaxation_and_ground_state": ["The learned potential PET-MAD, first guess at the structure, which DFT may not use (8 atoms): 13 s on 4 vCPUs (Intel Xeon).", "r²SCAN+rVV10 single point, 3 runs (8 atoms): from 13 s (48 k-points) to 33 s (60 k-points, spin-polarised) on 4 vCPUs (Intel Xeon), summing to 64 s.", "r²SCAN+rVV10 relaxation, 4 runs (8 atoms): from 7 s (48 k-points, 2 steps) to 61 s (60 k-points, 14 steps) on 4 vCPUs, summing to 1.7 min.", "r²SCAN+rVV10 relaxation (8 atoms, 324 k-points, 2 steps): 26 s on 16 vCPUs (AMD EPYC).", "r²SCAN+rVV10 single point with band energies, 3 runs (8 atoms, 72 k-points): from 13 s (bands at 30 k-points) to 35 s (bands at 247 k-points) on 4 vCPUs (Intel Xeon 6975P-C), summing to 64 s.", "r²SCAN+rVV10+SOC single point with band energies (8 atoms, 48 k-points, bands at 14 k-points): 12 s on 4 vCPUs (AMD EPYC 9R45).", "Together these used 24 vCPU-minutes."]}}